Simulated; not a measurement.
{"formula": "AgAlO2", "space_group": "Pna2_1", "property": "point defect", "of": {"defect": "Tb on Ag's site"}, "method": {"name": "HSE06 supercell at one k-point, with the atoms held where r²SCAN left them after a search in PBEsol, and corrected for its size, with the 4f electrons of Tb held in the core, as many as Tb³⁺ has", "program": "VASP 6.6.1, with our DFT code for the band gap and the permittivities, and pydefect 0.10.1 for the correction", "known_error": "This sort of defect wasn't checked systematically, but donors' levels deeper than 0.1 eV were 0.3 eV from measured ones on average, and anion vacancies' 0.5 eV; any level at which the 4f shell of Tb gains or loses an electron is missing, and so is any charge that needs one."}, "notes": ["Charges from +2 to 0 were calculated, in a supercell of 64 atoms whose images lie 10.3 Å apart. There, at one mean-value k-point, away from Γ, VASP relaxed eight defect structures with PBEsol, and then, with r²SCAN, the best at each charge that the defect held. A relaxation stops, often at its first step in the second functional, once it is predicted to gain under 4 meV more in the first or 8 meV in the second, and that gain is counted. One that runs out of steps may have up to 50 meV left. The size correction (after Kumagai and Oba) uses a static permittivity of 7.6 to 9.8 by axis.", "The 4f electrons of Tb are held in the core, so any band edge, level or trapping that they would bring is left out.", "Only the nearest neighbours are listed, so longer bonds may be left out.", "The remaining notes are on the crystal's structure and ground state.", "A real form can lie above another if it is made at high pressure or temperature. DFT can also misrank two forms, as r²SCAN puts rutile above anatase, and hcp Co above bcc.", "r²SCAN puts Cu's and Ag's filled d levels too high, so such a compound's gap is typically 0.8 to 1.5 eV too narrow, and can close."], "caution": "Some of these results are doubtful; see the notes after them.", "structure": {"cell": {"a": 5.395, "b": 6.97, "c": 5.417}, "sites": [["Ag", "4a", 0.053, 0.135, 0], ["Al", "4a", 0.0643, 0.6245, -0.0002], ["O", "4a", 0.0313, 0.5682, 0.3145], ["O", "4a", 0.1217, 0.1735, 0.4355]], "relaxed_in": "r²SCAN", "starting_structure": "a measured one from the Crystallography Open Database"}, "values": {"host_band_gap_eV": 2.39, "stable_charges": null, "transition_levels": [{"charges": "+2/+1", "above_valence_band_eV": null, "below_conduction_band_eV": null}, {"charges": "+1/0", "above_valence_band_eV": null, "below_conduction_band_eV": null}]}, "ground_state": {"method": "r²SCAN", "program": "our DFT code", "energy_above_hull_meV_per_atom": 83, "magnetic_order": "none"}, "notes_on_the_results": {"notes": ["VASP then ran HSE06 on two of the defect's structures and on the perfect cell, with the atoms held. Those are the states that were stable in r²SCAN or might become so, and the hybrid hasn't tested any other charge. The valence-band top is the perfect cell's highest level, moved by r²SCAN's step from its k-point to the true top, and the gap of 2.4 eV is HSE06's by our DFT code.", "As the Fermi level rises through the gap, the defect's charge seems to go from +2 to +1, then 0. (+2/+1) isn't settled: at a charge of +1, no state was found that holds its electron, but with a calculated band mass of 0.39 free-electron masses that would be bound too tightly for a hydrogen-like model. (+1/0) isn't settled: at a charge of +1, no state was found that holds its electron, but with a calculated band mass of 0.39 free-electron masses that would be bound too tightly for a hydrogen-like model. It isn't known whether the defect can turn negative.", "Counting from the valence-band top, the study from r²SCAN's energies, in the same gap, has (+2/+1) not settled; (+1/0) not settled. Not all of that study's levels are settled.", "At a charge of +2, it has 6 O at 2.24 to 2.66 Å, where Ag had 4 O at 2.34 to 2.50 Å, and lies 0.3 Å off the site.", "In HSE06 some of the charge is in a band at a charge of +1, so that state is left out.", "These further numbers aren't settled. A state at a charge of +1 isn't counted, since some of the charge is in a band. If it is counted, then by HSE06's own states, at +2 and +1, (+2/+1) lies 0.10 eV below the conduction-band bottom. The energy of so spread an electron depends on the cell. At its one k-point, the perfect crystal's lowest empty level lies 0.56 eV above the conduction-band bottom, and the electron gains up to 0.16 eV by exchange with itself.", "The remaining notes are on the crystal's structure and ground state.", "The crystal lies 83 meV per atom above another structure of this formula, a measured one (COD 1509232) in space group P6_3/mmc."]}, "run_times": {"this_property": ["Our DFT code, r²SCAN single point (16 atoms, 54 k-points): 9 s on 4 vCPUs (AMD EPYC).", "Our DFT code, HSE06 single point (16 atoms, 90 k-points): 58 s on 16 vCPUs (AMD EPYC).", "Our DFT code, r²SCAN single point with band energies (16 atoms, 108 k-points, bands at 4 k-points): 19 s on 4 vCPUs (AMD EPYC).", "Our DFT code, r²SCAN DFPT Γ-point phonons, permittivity and Born charges with their ground state (16 atoms, 96 k-points, further k-points of its own for the field's response): 84 s on 16 vCPUs (AMD EPYC).", "pydefect, finite-size charge corrections, 6 runs: 2 to 3 s each on 4 vCPUs (AMD EPYC), summing to 17 s.", "Its runs, timed or not, include those on the perfect crystal, and the semilocal search for the defect's structures."]}}